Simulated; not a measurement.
{"formula": "Sr8N4S", "space_group": "F-43m", "property": "orbital make-up of the electronic states", "method": {"name": "r²SCAN+rVV10, with Löwdin's projections of the states", "program": "our DFT code", "known_error": "In our tests on 61 crystals, our DFT code and VASP agreed within 0.05 eV on a centre and 1 point on a share nine times in ten, but another choice of orbitals often changes a share by 10 to 60% of itself, and typically moves a centre by 0.1 eV, or by 0.3 for an early metal's d and 0.7 for a metal's p."}, "notes": ["Our DFT code projects the states on free atoms' orbitals, made orthogonal by Löwdin's method, and our own script averages over energy, so counts and shares are approximate.", "A shell's centre is the mean energy of the middle 80% of its filled states, over all its element's atoms, and its marks are the means around their 10% and 90% points. Its count includes its share of the bonds, so a formally empty shell has one too.", "What a shell has below the lowest energy that is counted, as in the 2s bands of N, O and F, is left out, so its count can be short.", "Energies are from the valence-band top, and states are counted down to −12 eV. A shell may have gaps between its marks, so its centre is a mean and needn't be a level. Weight in a distant band can pull a mark far out, and the centre too.", "The shares of the highest filled and the lowest empty state are means over any states that are degenerate with them. Those within 0.3 eV can differ, since a flatter band nearby can outweigh that state.", "The empty d shell of Sr is projected on for the shares, and not for the counts.", "The d shell of Sr is wide enough to take in part of the neighbours' states, so its weight in the filled states can be too high."], "caution": "The crystal's structure or ground state is in some doubt; see the notes after the results.", "structure": {"cell": {"a": 11.255}, "sites": [["Sr", "16e", 0.1434, 0.1434, 0.1434], ["Sr", "16e", 0.6088, 0.6088, 0.6088], ["N", "16e", 0.3766, 0.3766, 0.3766], ["S", "4a", 0, 0, 0]], "relaxed_in": "r²SCAN+rVV10", "starting_structure": "a calculated one from the Alexandria database"}, "values": {"filled_shells": {"N 2p": {"electrons_per_atom": 4.8, "centre_eV": -1.58, "lower_mark_eV": -2.1, "upper_mark_eV": -1.2}, "S 3p": {"electrons_per_atom": 5.4, "centre_eV": -3.52, "lower_mark_eV": -3.6, "upper_mark_eV": -2.8}}, "shares_within_0.3_eV_of_the_valence_band_top_percent": {"Sr 4d": 39, "N 2p": 20, "S 3p": 2, "the rest": 39}, "shares_within_0.3_eV_of_the_conduction_band_bottom_percent": {"Sr 4d": 59, "N 2p": 8, "S 3p": 1, "the rest": 32}, "shares_of_the_highest_filled_state_percent": {"Sr 4d": 31, "N 2p": 24, "S 3p": 2, "the rest": 43}, "shares_of_the_lowest_empty_state_percent": {"Sr 4d": 49, "N 2p": 11, "the rest": 40}}, "ground_state": {"method": "r²SCAN+rVV10", "program": "our DFT code", "energy_above_hull_meV_per_atom": 70, "magnetic_order": "none"}, "notes_on_the_results": {"notes": ["The rest of the states lies in shells that aren't named, such as most elements' outer s, or in no orbital, as between the atoms. At the highest filled state and lowest empty state it is so large that the named shells are a poor description. Most metals' empty p shells aren't projected on, so their neighbours' counts and shares take in part of that weight.", "The remaining notes are on the crystal's structure and ground state.", "At its size, the gap in r²SCAN+rVV10 is typically 20 to 40% too narrow, by our tests, and can be under half the real one."]}, "run_times": {"this_property": ["Our DFT code, r²SCAN+rVV10 single point with density of states, 2 runs (13 atoms, 5×5×5 k-mesh, 9×9×9 k-mesh for the density of states): 20 to 48 s each on 16 vCPUs.", "Of these, the runs added for the analysis of the shells (methods run: r²SCAN+rVV10) used 5.3 vCPU-minutes.", "Of these, the runs added for the analysis of the band edges (methods run: r²SCAN+rVV10) used 13 vCPU-minutes.", "A calculation may also rest on runs that weren't added for it."]}}